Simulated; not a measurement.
{"formula": "Mg3FeAl9Si5", "space_group": "P-62m", "property": "relaxed structure and formation energy", "method": {"name": "r²SCAN", "program": "dft", "known_error": "On alloys and other crystals with few anions or none in our tests, it missed measured formation enthalpies by 0.05 eV per atom and volumes by 1.5% on average. Its competing phases and elements may have used one too. Put on one zero, their energies agreed within 0.13 meV per atom in nine of ten, but about one magnetic run in fifty ended in another state."}, "notes": ["The hull is built from a list of measured and predicted phases of these elements, in the same method. Most of those were relaxed by a learned potential and then loosely by DFT, which in a few left the potential's cell as it was.", "In our tests the cohesive energies of 22 transition metals missed by 0.4 eV per atom on average, and a compound carries its elements' errors in proportion.", "The states at the Fermi level are averaged over about 0.1 eV.", "A label such as Al1 counts that element's sites, in the structure's order.", "Our list of phases has no other structure of this formula, so none was compared.", "r²SCAN puts the magnetic metals Cr, Fe and Co too low in energy beside many of their compounds, so one that has been made can seem unstable, most of all where that element is among its competing phases. In our tests, the formation energies of CoSb, Co₂P, Zr₂Co, HfCo₂, FeGe, FeSi and Cr₃Si lay about 0.1 to 0.2 eV per atom above measured ones, but those of Pt's alloys with Cr or Fe (CrPt₃, FePt, FePt₃ and Fe₃Pt) lay about as far below."], "structure": {"cell": {"a": 6.588, "c": 7.839}, "sites": [["Mg", "3f", 0.4173, 0, 0], ["Fe", "1b", 0, 0, 0.5], ["Al", "3g", 0.3751, 0, 0.5], ["Al", "6i", 0.7507, 0, 0.2784], ["Si", "1a", 0, 0, 0], ["Si", "4h", "1/3", "2/3", 0.2614]], "relaxed_in": "r²SCAN", "before_relaxation": {"source": "a measured one from the Crystallography Open Database", "space_group": "P-62m", "cell": {"a": 6.64, "c": 7.92}, "sites": [["Mg", "3f", 0.43, 0, 0], ["Fe", "1b", 0, 0, 0.5], ["Al", "3g", 0.378, 0, 0.5], ["Al", "6i", 0.755, 0, 0.264], ["Si", "1a", 0, 0, 0], ["Si", "4h", "1/3", "2/3", 0.234]]}}, "values": {"formation_energy_eV_per_atom": -0.074, "energy_above_hull_meV_per_atom": 32, "cohesive_energy_eV_per_atom": 3.71, "band_gap_eV": 0.0, "states_at_fermi_level_per_eV_per_atom": 0.21, "unenhanced_sommerfeld_coefficient_mJ_per_K2_per_mol_of_atoms": 0.5, "density_g_per_cm3": 2.89, "volume_Å3_per_atom": 16.37, "magnetic_order": "none", "dimensions_of_bonding": 3, "is_polar": false, "nearest_neighbours_Å": {"Fe–Al": 2.39, "Al–Si": 2.52, "Mg–Si": 2.75}, "neighbours": {"Mg": "5 Si (1 at 2.75 and 4 at 2.85 Å), 6 Al (2 at 3.10 and 4 at 3.24 Å) and 4 Mg at 3.43 Å", "Fe": "9 Al (6 at 2.39 and 3 at 2.47 Å) [tricapped trigonal prism]", "Al1": "1 Fe at 2.47 Å, 6 Al (4 at 2.79 and 2 at 3.02 Å) and 4 Si at 2.79 Å", "Al2": "1 Fe at 2.39 Å, 3 Si (2 at 2.52 and 1 at 2.73 Å), 5 Al (2 at 2.79, 2 at 2.84 and 1 at 3.02 Å) and 3 Mg (1 at 3.10 and 2 at 3.24 Å)", "Si1": "6 Al at 2.73 Å and 3 Mg at 2.75 Å", "Si2": "6 Al (3 at 2.52 and 3 at 2.79 Å) and 3 Mg at 2.85 Å"}, "shortest_distances_of_other_pairs_Å": {"Si–Si": 3.74, "Fe–Si": 3.92}, "lowest_mixture_of_other_formulas": [{"formula": "Al", "share_of_atoms": 0.333}, {"formula": "Mg2Si", "space_group": "Fm-3m", "share_of_atoms": 0.25, "formation_energy_eV_per_atom": -0.204, "structure_is_from": "the Materials Project"}, {"formula": "Fe3Al9Si", "space_group": "P6_3/mmc", "share_of_atoms": 0.241, "formation_energy_eV_per_atom": -0.227, "structure_is_by_analogy": true}, {"formula": "Si", "share_of_atoms": 0.176}], "energy_above_that_mixture_meV_per_atom": 32}, "measured": ["Measured at an unlisted temperature: a = 6.640 Å and c = 7.920 Å (Acta Crystallographica B 59, 36, 2003; COD 2106758). The relaxed volume is 2.6% smaller. In the measured cell, the relaxed fractional coordinates put every atom within 0.22 Å of its measured place.", "Measured: volume 16.80 Å³/atom (diffraction)."], "notes_on_the_results": {"notes": ["DFT reaches this structure both by itself and after a learned potential has taken the relaxation's first steps. No distortion of lower symmetry was looked for, except any that an order of spins or orbitals brings, so the crystal may be unstable against one.", "The formation energy is relative to hcp Mg, ferromagnetic bcc Fe, fcc Al and diamond Si.", "The relaxed crystal is itself among the listed phases, one from the Materials Project, and the Materials Project or the COD lists a sample in its space group.", "No lower state came from starting with parallel or opposed spins."]}, "run_times": {"relaxation_and_ground_state": ["r²SCAN single point, 9 runs (18 atoms): from 7 s (135 k-points, light settings) to 30 s (5×5×5 k-mesh, spin-polarised, light settings) on 4 vCPUs (AMD EPYC), summing to 2.2 min.", "r²SCAN single point, 10 runs: from 9 s (18 atoms, 448 k-points) to 39 s (36 atoms, 108 k-points, spin-polarised, light settings) on 16 vCPUs (AMD EPYC), summing to 3.5 min.", "r²SCAN relaxation (18 atoms, 180 k-points, 5 steps): 14 s on 16 vCPUs (AMD EPYC).", "r²SCAN relaxation (18 atoms, 4×4×4 k-mesh, 6 steps): 21 s on 4 vCPUs (AMD EPYC).", "r²SCAN single point with band energies (18 atoms, 180 k-points, bands at 88 k-points): 13 s on 16 vCPUs (AMD EPYC).", "Together these used 73 vCPU-minutes."]}}